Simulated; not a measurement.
{"formula": "Au2Sb", "space_group": "Cmcm", "property": "Mössbauer parameters", "of": {"nucleus": "197Au"}, "method": {"name": "r²SCAN", "program": "dft", "known_error": "Those of linear gold(I) were 11 to 38% too small, and those of square-planar gold(III) up to 1.9 mm/s off, most of all where the measured one is near zero."}, "notes": ["Spin–orbit coupling is left out, which can move the gradients at and beside Au and Sb. In our tests it moved some heavy elements' by next to nothing, and Bi's in Bi₂Se₃ by over half."], "structure": {"cell": {"a": 3.727, "b": 11.815, "c": 5.676}, "sites": [["Au", "4a", 0, 0, 0], ["Au", "4c", 0, 0.3488, 0.25], ["Sb", "4c", 0, 0.6676, 0.25]], "relaxed_in": "r²SCAN", "starting_structure": "a calculated one from the Alexandria database"}, "values": {"sites": {"Au1": {"isomer_shift_mm_per_s": null, "quadrupole_splitting_mm_per_s": -1.75, "Vzz_1e21_V_per_m2": -16.5, "asymmetry": 0.1, "Vzz_axis": "towards a neighbouring Au"}, "Au2": {"isomer_shift_mm_per_s": null, "quadrupole_splitting_mm_per_s": 0.57, "Vzz_1e21_V_per_m2": 4.98, "asymmetry": 0.66, "Vzz_axis": "along a"}}}, "ground_state": {"method": "r²SCAN", "program": "dft", "energy_above_hull_meV_per_atom": 71, "magnetic_order": "none"}, "notes_on_the_results": {"notes": ["The parameters are for atoms at rest. Velocities are for the γ ray of 77.3 keV. The splitting has the sign of eQVzz, for the ground level's tabulated quadrupole moment Q of +547 mb (Stone, IAEA, INDC(NDS)-0833, 2021). A site's number counts its element's sites in the structure's order.", "At Au1 the isomer shift comes out as +0.92 mm/s.", "At Au2 the isomer shift comes out as +2.07 mm/s.", "By Löwdin's projections in the DFT code, Au1's d orbitals hold 9.73 electrons, and dxy + dx²−y² − (dxz + dyz)/2 − dz² is +0.01, with z along the axis of Vzz; Au2's d orbitals hold 9.67 electrons, and dxy + dx²−y² − (dxz + dyz)/2 − dz² is −0.02, with z along the axis of Vzz. These counts move charge from anions to cations, so they compare only between sites with like neighbours, and to about 0.03 electron. A positive imbalance makes Vzz more positive, but uneven p orbitals, which aren't counted, often outweigh it.", "The isomer shift is against a source in Pt, from the density at the nucleus by a straight line that is fitted to the measured shifts of 12 sites. It misses those by nearly a fifth of their range, so the shift isn't given as a value.", "The remaining notes are on the crystal's structure and ground state.", "Another structure of this formula, one from Alexandria in space group Pnma, lies 31 meV per atom below the crystal."]}, "run_times": {"this_property": ["r²SCAN single point with electric field gradients (6 atoms, 3,300 k-points): 2.1 min on 4 vCPUs (Intel Xeon).", "r²SCAN single point with electric field gradients on a coarser k-mesh as a check (6 atoms, 1,536 k-points): 72 s on 4 vCPUs (Intel Xeon).", "r²SCAN single point (6 atoms, 756 k-points): 26 s on 4 vCPUs (AMD EPYC).", "Together these used 15 vCPU-minutes."]}}